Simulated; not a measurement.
{"title": "A matched pair for the selective deposition of HfO₂: HfCp₂Me₂, with SiMe₂(NMe₂)₂ as the inhibitor, on Cu(111) and on SiO₂", "precursor": "HfCp₂Me₂ [bis(cyclopentadienyl)dimethylhafnium]", "inhibitor": "SiMe₂(NMe₂)₂ [bis(dimethylamino)dimethylsilane]", "co-reactant": "H₂O [water]", "series": ["Selective deposition: each precursor, after SiMe₂(NMe₂)₂ [bis(dimethylamino)dimethylsilane], on two surfaces. The first is bare Cu(111), and the second is amorphous SiO₂ with 4.1 OH per nm²", "Selective deposition: HfCp₂Me₂ [bis(cyclopentadienyl)dimethylhafnium], after each inhibitor, on two surfaces. The first is bare Cu(111), and the second is amorphous SiO₂ with 4.1 OH per nm²"], "method": "Plane-wave PAW DFT, on periodic slabs. Learned potentials quenched any glass and proposed the poses and paths, and r²SCAN+rVV10 refined the lowest, so it gives the structures, bond lengths and charges. The other functionals' energies are single points on those structures, with hybrids only where the slab has a gap. A lower pose or path may exist, and only a few sorts of first reaction were searched. On a layer those were up to three sorts at what is left of the surface, and one attack on the inhibitor.", "known_errors": "Such calculations failed our test of whether they predict a measured selectivity. A kinetic rule, which we fixed beforehand, turned their energies into a call of growth on one surface, on the other, or with no selectivity. It was right for 22 of 50 published cases (44%), where always saying “no selectivity” is right for 25. Of the 25 selective cases it got 6 and had 3 backwards, and it called 9 of the other 25 selective. Where all the functionals agreed it was right for 19 of 38. On 24 further cases it got 11, as does that same guess. This tests the slabs, the energies and that rule together, and says nothing of any one energy's accuracy. The simpler comparisons of rates that are given here weren't tested themselves, and neither they nor the methods' agreement should be read as a forecast of whether or where a film grows. Each surface is one small, ideal patch, which is taken to stay as it is. A rate is that of the most reactive site that was found, however scarce, so a face with few such sites can seem as reactive as one with many. Steps, grain boundaries, dirt, later reactions, the precursor's decomposition in the gas and the growth of nuclei are left out, so a ratio of first steps' rates isn't a film's selectivity. This method's transition states missed our check against measurements: r²SCAN+rVV10 put 18 of 19, mostly of small molecules on silicon and metals, lower against the gas than experiments do, and was off by 0.38 eV on average (76% of their mean size, or 3.7 decades in a rate at 250 °C), and rev-vdW-DF2 by 0.30 eV (59%). A second check judged r²SCAN+rVV10's mean errors by pass marks that we fixed beforehand. Its measurements are mostly of small molecules, and its desorptions mostly of weakly bound ones, near 200 K. The 55 free-energy barriers to desorption from metals were 22% off, mostly too high, which passes, but is no better than guessing one value for all (rev-vdW-DF2 was 30% off, mostly too low, and misses). Without Au and Ag r²SCAN+rVV10's error is 32%, which would miss. The 31 on bare oxides and graphite were 18% off, which passes (rev-vdW-DF2 was 29% off, and misses). The 20 prefactors of desorption were 1.5 decades off, mostly too high, which only just passes, but is no better than guessing one value for all. The 16 free-energy barriers to a first reaction on metals were 26% off, mostly too low, which misses (rev-vdW-DF2 was 26% off, mostly too low, and misses). The 14 free-energy barriers to a layer's decomposition on metals were 51% off, mostly too high, which misses, and is no better than guessing one value for all (rev-vdW-DF2 was 50% off, and misses). The worst was four times too high, in a perfect layer that left its fragments no free site, and 3 more layers gave no value. The 10 chances that a precursor reacts at a collision were 4.2 decades off, too high in 8, which misses, and is no better than guessing one value for all (rev-vdW-DF2 was 4.0 decades off, too high in 8, and misses). About half of those references are our estimates from the dose that saturates a face, whereas the calculation is for its best site. The 12 chances that H₂ or CH₄ reacts at a collision with a metal were 1.6 decades off, too high in 12, which passes (rev-vdW-DF2 was 1.0 decades off, too high in 10, and passes). The 43 full layers' densities were 27% off, which misses. On metals the outcome was right for 42 of 43 molecules that react on heating, and 18 of 27 that leave whole, which misses. Another 5 of its slowest cases hadn't ended. No rate was checked for a precursor of Mo, Ru or Hf, on a native oxide, or for any precursor on a layer. The SiO₂ slab isn't in its lowest form. The values here count from the slab as it was prepared, unless they say otherwise.", "definitions": "Energies are electronic ones, in eV, with no zero-point term. A binding energy, a top and a reaction energy count from the surface and the molecule apart, and are negative where they lie lower. A reaction's top is its highest saddle, or what stands in for one, and its products may lie higher still. Its barrier is that top above the whole molecule's bound state, as it's given. No barrier was searched between that state and the gas or a path's start, so the desorption barrier is taken as the binding's size. A reaction's values are those of the site where its path was followed, and its product may lie lower at another. A table of the fastest reaction's rates takes each method's own fastest at each temperature. But on a layer each reaction's way in from the gas was followed too, and gives the top where it's the harder step. A layer's loss counts from the intact layer, with any co-reactant apart. It's that of one of the better-held molecules, so a weaker one may go sooner, and the last ones later. A method that has no value for it is given r²SCAN+rVV10's in the fates. Those and the uptakes are a freshly dosed layer's, before any co-reactant. A star marks what is bound to the surface, and ·H a molecule or ligand that has taken up a hydrogen.", "rates": {"about": "Rates are by transition-state theory, from each named method's energies on r²SCAN+rVV10's structures, with a value for each temperature. The spread is the range of the methods' logarithms. rev-vdW-DF2 and optB88-vdW are close kin, so their agreement shows little. Gases are ideal, with their translation, rigid rotation, symmetry number and spin. Calculated vibrations are r²SCAN+rVV10's harmonic ones, of the whole molecule and of the surface's light atoms that it engages. A small imaginary one counts as real, and any under 50 cm⁻¹ is raised to that. Estimated vibrations come from a rule of ours, which turns a gas's rigid motions into soft vibrations and is fitted to calculated ones, so their prefactors are only typical ones. On 919 calculated states, most of them outside that fit, it misses the free energy's thermal part by 12% on average (about 13-fold in a rate at 280 °C), and by far more with bulky ligands, so it's shifted to match a like calculated state where there is one. For a bulky precursor that is bonded or reacting on an insulator's layer, that shift instead comes from fits of ours to how tightly its structure is held, made on about 4,000 calculated states. With each face left out in turn, they miss those states' thermal part by 5% on average (about threefold in a rate at 250 °C). They're less sure in the most crowded states, and at a top that is no saddle. Every site is taken to cover 0.2 nm², to match the calculated one, to ignore its neighbours and to trap each molecule that strikes it while it's empty. Desorption follows from that by detailed balance. “At once” marks a constant over kT/h, about 10¹³ s⁻¹, where this theory fails and no spread is given. A reaction's rate is how fast an unreacted site is converted for good, if that were its only reaction. A product can fall back until its by-product leaves, or until a further step uses it up, which is assumed to take a second. Only the time that a site spends unreacted is counted, so a rate can exceed that step's. A layer's group that leaves as a molecule counts as lost only once it's in the gas. An H atom that splits off an arriving molecule on a metal is assumed not to return. The rate includes the wait for a molecule, so it can't exceed the collisions, and methods that all reach that limit may still differ on the barrier. Tunnelling, other conformers and a weakly bound molecule's free gliding are left out, so the spread isn't the whole error. These are single steps on an ideal face, and not rates of growth.", "celsius": [150, 250, 350], "pressures_Pa": {"precursor": 10, "inhibitor": 100, "co-reactant": 100}}, "surfaces": {"Cu(111)": {"is": "bare Cu(111)", "work_function_eV": {"r²SCAN+rVV10": 4.93}}, "SiO₂": {"is": "amorphous SiO₂ with 4.1 OH per nm²", "note": "This is one patch of 1.5 nm² of one glass, whose sites differ from each other and from other patches'. It has strained small rings, and hollows about 5 Å deep.", "slab's_band_edges_from_the_vacuum_eV": {"r²SCAN+rVV10": {"highest_filled": -8.15, "lowest_empty": -1.93}, "HSE06-D3(BJ)": {"highest_filled": -9.09, "lowest_empty": -1.75}}}}, "precursor_on_the_clean_surfaces": {"Cu(111)": {"cell": "0.88 nm², 64 atoms before the gas, 4×4 k-points and 510 eV", "whole_molecule": {"held_by": "no bond or hydrogen bond, going by distances", "shortest_distances_Å": {"its H to the face's Cu": 1.99}, "bader_charge_of_the_bound_molecule_e": 0.03, "binding_energy_eV": {"r²SCAN+rVV10": -0.93, "rev-vdW-DF2": -0.69, "optB88-vdW": -0.87, "spread": "0.24 eV (26%)"}, "vibrations": "calculated", "desorption": {"log10_prefactor_per_second_at_250_C": 17.3, "log10_rate_constant_per_second": {"r²SCAN+rVV10": [7.1, 9.0, 10.4], "rev-vdW-DF2": [9.9, 11.3, 12.3], "optB88-vdW": [7.8, 9.7, 10.9], "spread": [2.8, 2.3, 1.9]}}}, "fastest_reaction_by_r²SCAN+rVV10_at_250_C": {"equation": "HfCp₂Me₂ → C₁₂H₁₅Hf* + H*, by C–H scission", "doubts": ["Some of these results are doubtful; see the notes after them."], "sort": "scission of one of its C–H bonds", "lengths_at_its_top_Å": {"C–H, parting": 1.7}, "bader_charge_of_the_gas's_atoms_at_its_end_e": -0.74, "barrier_eV": {"r²SCAN+rVV10": 1.18, "rev-vdW-DF2": 1.3, "optB88-vdW": 1.38, "spread": "0.20 eV (17%)"}, "top_eV": {"r²SCAN+rVV10": 0.25, "rev-vdW-DF2": 0.61, "optB88-vdW": 0.52, "spread": "0.36 eV (144%)"}, "reaction_energy_eV": {"r²SCAN+rVV10": -0.82, "rev-vdW-DF2": -0.26, "optB88-vdW": -0.34, "spread": "0.56 eV (68%)"}, "vibrations": "calculated", "log10_prefactor_per_second_at_250_C": 12.9, "notes_on_the_results": {"doubts": ["By r²SCAN+rVV10 at 250 °C its H could return within a second, so its rate holds only if that H is carried off.", "Its reaction energy is that of a lower form of the product, to which no way was calculated."]}}, "log10_rate_of_the_fastest_reaction_per_site_per_second": {"r²SCAN+rVV10": [-2.2, -1.9, -1.6], "rev-vdW-DF2": [-6.4, -5.3, -4.5], "optB88-vdW": [-5.3, -4.4, -3.8], "spread": [4.2, 3.4, 2.9]}, "other_reactions": [{"equation": "HfCp₂Me₂ → HfC₁₁H₁₃* + CH₃*", "doubts": ["Some of these results are doubtful; see the notes after them."], "r²SCAN+rVV10": {"reaction_energy_eV": -0.92}, "notes_on_the_results": {"doubts": ["Its top is a constrained structure, and no saddle.", "At 250 °C its product mostly falls back.", "On its path the molecule comes near its periodic image, so the values include that contact."]}}, {"equation": "HfCp₂Me₂ → Hf(C₅H₅)₂Me* + Me*", "doubts": ["Its top is the highest structure on the lowest way through all that DFT's search calculated, and may be no true saddle.", "Some of these results are doubtful; see the notes after them."], "r²SCAN+rVV10": {"top_eV": -0.36, "reaction_energy_eV": -0.95}, "notes_on_the_results": {"doubts": ["At 250 °C its product mostly falls back.", "Its top has no imaginary vibration among the atoms that were moved, so it's very flat, or needs more of the face to move."]}}, {"equation": "HfCp₂Me₂ → Hf(C₅H₅)Me₂* + C₅H₅*", "doubts": ["Some of these results are doubtful; see the notes after them."], "r²SCAN+rVV10": {"top_eV": 0.23, "reaction_energy_eV": -0.96}, "notes_on_the_results": {"doubts": ["At 250 °C its product mostly falls back.", "On its path the molecule comes near its periodic image, so the values include that contact."]}}]}, "SiO₂": {"cell": "1.45 nm², 101 atoms before the gas, 1×1 k-points and 540 eV", "whole_molecule": {"held_by": "no bond or hydrogen bond, going by distances", "shortest_distances_Å": {"its C to the face's H": 2.1}, "bader_charge_of_the_bound_molecule_e": 0.06, "binding_energy_eV": {"r²SCAN+rVV10": -1.2, "rev-vdW-DF2": -1.09, "optB88-vdW": -1.44, "HSE06-D3(BJ)": -1.35, "ωB97M-V": -1.3, "spread": "0.35 eV (29%)"}, "vibrations": "calculated", "desorption": {"log10_prefactor_per_second_at_250_C": 18.1, "log10_rate_constant_per_second": {"r²SCAN+rVV10": [5.3, 7.8, 9.4], "rev-vdW-DF2": [6.6, 8.9, 10.3], "optB88-vdW": [2.4, 5.5, 7.5], "HSE06-D3(BJ)": [3.4, 6.3, 8.2], "ωB97M-V": [4.1, 6.8, 8.6], "spread": [4.2, 3.4, 2.8]}}}, "fastest_reaction_by_r²SCAN+rVV10_at_250_C": {"equation": "O–H* + HfCp₂Me₂ → O–Hf(C₅H₅)₂Me* + CH₄", "doubts": ["Some of these results are doubtful; see the notes after them."], "sort": "exchange of its Me with the face's O–H", "lengths_at_its_top_Å": {"O–H, parting": 1.31, "Hf–C, parting": 2.43, "H–C, forming": 1.32, "Hf–O, forming": 3.58}, "barrier_eV": {"r²SCAN+rVV10": 0.46, "rev-vdW-DF2": 0.36, "optB88-vdW": 0.38, "HSE06-D3(BJ)": 0.51, "ωB97M-V": 0.64, "spread": "0.28 eV (61%)"}, "top_eV": {"r²SCAN+rVV10": -0.74, "rev-vdW-DF2": -0.72, "optB88-vdW": -1.05, "HSE06-D3(BJ)": -0.84, "ωB97M-V": -0.66, "spread": "0.39 eV (53%)"}, "reaction_energy_with_the_by_product_in_the_gas_eV": {"r²SCAN+rVV10": -2.51, "rev-vdW-DF2": -2.42, "optB88-vdW": -2.74, "HSE06-D3(BJ)": -2.58, "ωB97M-V": -2.59, "spread": "0.32 eV (13%)"}, "desorption_barrier_of_the_by_product_eV": {"r²SCAN+rVV10": 0.16, "rev-vdW-DF2": 0.15, "optB88-vdW": 0.22, "HSE06-D3(BJ)": 0.18, "ωB97M-V": 0.18, "spread": "0.07 eV (44%)"}, "vibrations": "calculated", "log10_prefactor_per_second_at_250_C": 12.4, "notes_on_the_results": {"doubts": ["Another proposed path, which might be lower, came to nothing in DFT."]}}, "log10_rate_of_the_fastest_reaction_per_site_per_second": {"r²SCAN+rVV10": [4.1, 4.1, 3.7], "rev-vdW-DF2": [4.1, 4.0, 3.7], "optB88-vdW": [4.1, 4.1, 4.1], "HSE06-D3(BJ)": [4.1, 4.1, 4.0], "ωB97M-V": [4.1, 3.9, 3.3], "spread": [0.0, 0.2, 0.8]}, "other_reactions": [{"equation": "O–H* + HfCp₂Me₂ → O–Hf(C₅H₅)Me₂* + CpH", "doubts": ["Some of these results are doubtful; see the notes after them."], "r²SCAN+rVV10": {"reaction_energy_with_the_by_product_in_the_gas_eV": -0.49}, "notes_on_the_results": {"doubts": ["Its saddle is very loose, or another motion's."]}}]}}, "inhibitor_on_the_clean_surfaces": {"Cu(111)": {"cell": "0.88 nm², 64 atoms before the gas, 4×4 k-points and 510 eV", "whole_molecule": {"held_by": "no bond or hydrogen bond, going by distances", "shortest_distances_Å": {"its N to the face's Cu": 2.35}, "its_most_stretched_bond": "Si–N, by 3%", "bader_charge_of_the_bound_molecule_e": 0.01, "binding_energy_eV": {"r²SCAN+rVV10": -1.16, "rev-vdW-DF2": -0.77, "optB88-vdW": -0.94, "spread": "0.39 eV (34%)"}, "vibrations": "calculated", "desorption": {"log10_prefactor_per_second_at_250_C": 19.7, "log10_rate_constant_per_second": {"r²SCAN+rVV10": [6.9, 9.4, 11.0], "rev-vdW-DF2": [11.5, "at once", "at once"], "optB88-vdW": [9.5, 11.5, 12.8], "spread": [4.6, null, null]}}}, "fastest_reaction_by_r²SCAN+rVV10_at_250_C": {"equation": "SiMe₂(NMe₂)₂ → C₆H₁₇N₂Si* + H*, by C–H scission", "doubts": ["Some of these results are doubtful; see the notes after them."], "sort": "scission of one of its C–H bonds", "lengths_at_its_top_Å": {"C–H, parting": 1.96}, "bader_charge_of_the_gas's_atoms_at_its_end_e": -0.38, "barrier_eV": {"r²SCAN+rVV10": 1.09, "rev-vdW-DF2": 0.92, "optB88-vdW": 0.98, "spread": "0.17 eV (16%)"}, "top_eV": {"r²SCAN+rVV10": -0.06, "rev-vdW-DF2": 0.15, "optB88-vdW": 0.04, "spread": "0.21 eV"}, "reaction_energy_eV": {"r²SCAN+rVV10": -0.47, "rev-vdW-DF2": -0.07, "optB88-vdW": -0.18, "spread": "0.40 eV (85%)"}, "vibrations": "calculated", "log10_prefactor_per_second_at_250_C": 14.9, "notes_on_the_results": {"doubts": ["By r²SCAN+rVV10 at 250 °C its H could return within a second, so its rate holds only if that H is carried off.", "Its reaction energy is that of a lower form of the product, to which no way was calculated."]}}, "log10_rate_of_the_fastest_reaction_per_site_per_second": {"r²SCAN+rVV10": [1.8, 1.5, 1.3], "rev-vdW-DF2": [-0.7, -0.6, -0.5], "optB88-vdW": [0.6, 0.5, 0.4], "spread": [2.5, 2.1, 1.8]}, "other_reactions": [{"equation": "SiMe₂(NMe₂)₂ → SiMe₂(NMe₂)* + NMe₂*", "doubts": ["Some of these results are doubtful; see the notes after them."], "r²SCAN+rVV10": {"reaction_energy_eV": -0.65}, "notes_on_the_results": {"doubts": ["At 250 °C its product mostly falls back.", "Another proposed path, which might be lower, came to nothing in DFT.", "On its path the molecule comes near its periodic image, so the values include that contact.", "Its reaction energy is that of a lower form of the product, to which no way was calculated."]}}]}, "SiO₂": {"cell": "1.45 nm², 101 atoms before the gas, 1×1 k-points and 540 eV", "whole_molecule": {"held_by": "2 hydrogen bonds between its N and the face's H", "shortest_distances_Å": {"its N to the face's H": 1.6}, "bader_charge_of_the_bound_molecule_e": 0.17, "binding_energy_eV": {"r²SCAN+rVV10": -1.3, "rev-vdW-DF2": -1.23, "optB88-vdW": -1.45, "HSE06-D3(BJ)": -1.28, "ωB97M-V": -1.21, "spread": "0.24 eV (18%)"}, "vibrations": "calculated", "desorption": {"log10_prefactor_per_second_at_250_C": 20.2, "log10_rate_constant_per_second": {"r²SCAN+rVV10": [5.7, 8.5, 10.3], "rev-vdW-DF2": [6.5, 9.1, 10.9], "optB88-vdW": [3.9, 7.0, 9.1], "HSE06-D3(BJ)": [5.9, 8.6, 10.4], "ωB97M-V": [6.7, 9.3, 11.0], "spread": [2.8, 2.3, 1.9]}}}, "fastest_reaction_by_r²SCAN+rVV10_at_250_C": {"equation": "O–H* + SiMe₂(NMe₂)₂ → O–SiMe₂(NMe₂)* + HNMe₂", "sort": "exchange of its NMe₂ with the face's O–H", "lengths_at_its_top_Å": {"O–H, parting": 1.95, "H–N, forming": 1.02, "Si–O, forming": 2.2}, "barrier_eV": {"r²SCAN+rVV10": 0.5, "rev-vdW-DF2": 0.55, "optB88-vdW": 0.45, "HSE06-D3(BJ)": 0.6, "ωB97M-V": 0.35, "spread": "0.25 eV (50%)"}, "top_eV": {"r²SCAN+rVV10": -0.8, "rev-vdW-DF2": -0.68, "optB88-vdW": -0.99, "HSE06-D3(BJ)": -0.69, "ωB97M-V": -0.86, "spread": "0.31 eV (39%)"}, "desorption_barrier_of_the_by_product_eV": {"r²SCAN+rVV10": 0.41, "rev-vdW-DF2": 0.37, "optB88-vdW": 0.54, "HSE06-D3(BJ)": 0.41, "ωB97M-V": 0.45, "spread": "0.17 eV (41%)"}, "vibrations": "calculated", "log10_prefactor_per_second_at_250_C": 11.3}, "log10_rate_of_the_fastest_reaction_per_site_per_second": {"r²SCAN+rVV10": [3.6, 2.3, 1.4], "rev-vdW-DF2": [2.3, 1.2, 0.4], "optB88-vdW": [4.6, 4.1, 2.9], "HSE06-D3(BJ)": [2.3, 1.2, 0.4], "ωB97M-V": [4.4, 2.9, 1.8], "spread": [2.3, 2.9, 2.5]}}}, "inhibitor_layers": {"Cu(111)": {"form": "a layer of SiC₆H₁₇N₂ from SiMe₂(NMe₂)₂, held by C–Cu bonds (SiMe₂(NMe₂)₂ → SiC₆H₁₇N₂* + ½ H₂)", "molecules_in_the_cell": 3, "molecules_per_nm2": 2.0, "height_Å": 6.1, "bonds_to_the_face": {"C–Cu": {"for_each_molecule": 1.7, "mean_Å": 2.16}, "N–Cu": {"for_each_molecule": 0.7, "mean_Å": 2.19}}, "share_of_the_face_hidden_from_above": 0.95, "widest_opening_from_above_Å": 1.1, "widest_opening_with_one_missing_Å": 5.5, "energy_of_adding_the_first_eV": {"r²SCAN+rVV10": -0.42, "rev-vdW-DF2": 0.03, "optB88-vdW": -0.05, "spread": "0.45 eV (107%)"}, "notes_on_the_results": {"doubts": ["By r²SCAN+rVV10 this form wouldn't be taken up in 100 s at 100 Pa and then stay for a second, between 100 and 300 °C, so the layer may not form.", "At 200 °C, with the inhibitor at 100 Pa and what it gives off at 0.1 Pa, this layer's free energy is about 1.4 eV a cell above that of the clean face, by r²SCAN+rVV10 and a lone molecule's thermal terms. So it would fill only with more of the inhibitor, or less of that gas."]}}, "SiO₂": {"form": "a layer of SiC₄H₁₂N from SiMe₂(NMe₂)₂, held by Si–O bonds, in place of some of the face's H (SiMe₂(NMe₂)₂ + H* → SiC₄H₁₂N* + C₂H₇N)", "molecules_in_the_cell": 3, "molecules_per_nm2": 2.1, "height_Å": 3.8, "bonds_to_the_face": {"Si–O": {"for_each_molecule": 1.0, "mean_Å": 1.68}}, "share_of_the_face_hidden_from_above": 0.74, "widest_opening_from_above_Å": 4.0, "widest_opening_with_one_missing_Å": 6.1, "face's_protons_left_in_the_cell": {"O–H": 3}, "energy_of_adding_the_first_eV": {"r²SCAN+rVV10": -1.47, "rev-vdW-DF2": -1.4, "optB88-vdW": -1.56, "HSE06-D3(BJ)": -1.49, "ωB97M-V": -1.41, "spread": "0.16 eV (11%)"}, "loss_by_heat": {"equation": "C₄H₁₂NOSi* + H* → C₄H₁₃NOSi", "doubts": ["Some of these results are doubtful; see the notes after them."], "top_eV": {"r²SCAN+rVV10": 2.06, "rev-vdW-DF2": 1.89, "optB88-vdW": 1.96, "HSE06-D3(BJ)": 2.03, "ωB97M-V": 2.03, "spread": "0.17 eV (8%)"}, "reaction_energy_with_the_by_product_in_the_gas_eV": {"r²SCAN+rVV10": 2.52, "rev-vdW-DF2": 2.26, "optB88-vdW": 2.59, "HSE06-D3(BJ)": 2.54, "ωB97M-V": 2.56, "spread": "0.33 eV (13%)"}, "vibrations": "calculated", "log10_rate_per_molecule_per_second": {"r²SCAN+rVV10": [-11.2, -6.6, -3.4], "rev-vdW-DF2": [-9.2, -4.9, -2.0], "optB88-vdW": [-10.5, -5.7, -2.6], "HSE06-D3(BJ)": [-10.9, -6.3, -3.2], "ωB97M-V": [-10.9, -6.3, -3.2], "spread": [2.0, 1.7, 1.4]}, "notes_on_the_results": {"doubts": ["Another proposed path, which might be lower, came to nothing in DFT.", "A path with a saddle 0.22 eV lower was passed over, for its poorer product or its other stages.", "The layer is crowded, in that its weakest molecule gains 0.5 eV less than a lone one in r²SCAN+rVV10. Any one molecule's loss can relieve that, so a fast loss may only thin the layer."]}}, "loss_by_H₂O": {"equation": "C₄H₁₂NSi* + H₂O → C₄H₁₃NOSi + H*", "doubts": ["Some of these results are doubtful; see the notes after them."], "top_eV": {"r²SCAN+rVV10": 0.93, "rev-vdW-DF2": 0.92, "optB88-vdW": 0.92, "HSE06-D3(BJ)": 1.05, "ωB97M-V": 1.04, "spread": "0.13 eV (14%)"}, "reaction_energy_with_the_by_product_in_the_gas_eV": {"r²SCAN+rVV10": 0.35, "rev-vdW-DF2": 0.25, "optB88-vdW": 0.52, "HSE06-D3(BJ)": 0.47, "ωB97M-V": 0.52, "spread": "0.27 eV (77%)"}, "vibrations": "calculated", "log10_rate_per_molecule_per_second": {"r²SCAN+rVV10": [-10.5, -8.3, -6.8], "rev-vdW-DF2": [-10.3, -8.2, -6.7], "optB88-vdW": [-10.3, -8.2, -6.7], "HSE06-D3(BJ)": [-11.8, -9.4, -7.7], "ωB97M-V": [-11.7, -9.3, -7.7], "spread": [1.5, 1.2, 1.0]}, "notes_on_the_results": {"doubts": ["The layer is crowded, in that its weakest molecule gains 0.5 eV less than a lone one in r²SCAN+rVV10. Any one molecule's loss can relieve that, so a fast loss may only thin the layer."]}}}}, "precursor_on_a_full_layer": {"Cu(111)": "It wasn't calculated, since this layer isn't shown to stay at any of these temperatures, by any of the methods.", "SiO₂": {"cell": "1.45 nm², with 152 atoms in the slab and its layer, 1×1 k-points and a cutoff of 540 eV", "not_searched": ["The clean face's reaction O–H* + HfCp₂Me₂ → O–Hf(C₅H₅)Me₂* + CpH wasn't searched here."], "whole_molecule": {"held_by": "no bond or hydrogen bond, going by distances", "shortest_distances_Å": {"its H to the face's O": 2.39}, "height_of_its_Hf_above_the_undisturbed_layer's_highest_heavy_atom_Å": 1.4, "bader_charge_of_the_bound_molecule_e": 0.0, "binding_energy_eV": {"r²SCAN+rVV10": -0.84, "rev-vdW-DF2": -0.79, "optB88-vdW": -1.15, "HSE06-D3(BJ)": -0.92, "ωB97M-V": -0.96, "spread": "0.36 eV (43%)"}, "vibrations": "estimated", "desorption": {"log10_prefactor_per_second_at_250_C": 17.8, "log10_rate_constant_per_second": {"r²SCAN+rVV10": [9.1, 10.8, 11.9], "rev-vdW-DF2": [9.7, 11.3, 12.3], "optB88-vdW": [5.5, 7.8, 9.4], "HSE06-D3(BJ)": [8.2, 10.0, 11.3], "ωB97M-V": [7.6, 9.6, 10.9], "spread": [4.2, 3.5, 2.9]}}}, "fastest_reaction_by_r²SCAN+rVV10_at_250_C": {"equation": "O–H* + HfCp₂Me₂ → O–Hf(C₅H₅)₂Me* + CH₄", "sort": "exchange of its Me with the face's O–H", "lengths_at_its_top_Å": {"O–H, parting": 1.13, "Hf–C, parting": 2.49, "H–C, forming": 1.46, "Hf–O, forming": 2.59}, "barrier_eV": {"r²SCAN+rVV10": 1.47, "rev-vdW-DF2": 1.63, "optB88-vdW": 1.62, "HSE06-D3(BJ)": 1.67, "ωB97M-V": 1.46, "spread": "0.21 eV (14%)"}, "top_eV": {"r²SCAN+rVV10": 0.63, "rev-vdW-DF2": 0.83, "optB88-vdW": 0.48, "HSE06-D3(BJ)": 0.75, "ωB97M-V": 0.49, "spread": "0.35 eV (56%)"}, "reaction_energy_with_the_by_product_in_the_gas_eV": {"r²SCAN+rVV10": -1.62, "rev-vdW-DF2": -1.41, "optB88-vdW": -1.79, "HSE06-D3(BJ)": -1.57, "ωB97M-V": -1.87, "spread": "0.46 eV (28%)"}, "desorption_barrier_of_the_by_product_eV": "The products lie under 0.1 eV higher apart than where the path ended, which may be a strained state.", "vibrations": "calculated and estimated", "log10_prefactor_per_second_at_250_C": 11.4}, "log10_rate_of_the_fastest_reaction_per_site_per_second": {"r²SCAN+rVV10": [-10.8, -9.3, -8.2], "rev-vdW-DF2": [-13.3, -11.2, -9.8], "optB88-vdW": [-9.0, -7.8, -6.9], "HSE06-D3(BJ)": [-12.3, -10.4, -9.1], "ωB97M-V": [-9.2, -7.9, -7.1], "spread": [4.3, 3.4, 2.9]}}}, "precursor_on_a_layer_with_one_molecule_missing": {"Cu(111)": "It wasn't calculated, since this layer isn't shown to stay at any of these temperatures, by any of the methods.", "SiO₂": {"cell": "1.45 nm², with 135 atoms in the slab and its layer, 1×1 k-points and a cutoff of 540 eV", "not_searched": ["The clean face's reaction O–H* + HfCp₂Me₂ → O–Hf(C₅H₅)Me₂* + CpH wasn't searched here."], "whole_molecule": {"held_by": "no bond or hydrogen bond, going by distances", "shortest_distances_Å": {"its H to the face's O": 2.26}, "height_of_its_Hf_above_the_undisturbed_layer's_highest_heavy_atom_Å": 0.4, "bader_charge_of_the_bound_molecule_e": 0.0, "binding_energy_eV": {"r²SCAN+rVV10": -0.82, "rev-vdW-DF2": -0.73, "optB88-vdW": -1.1, "HSE06-D3(BJ)": -0.94, "ωB97M-V": -0.96, "spread": "0.37 eV (45%)"}, "vibrations": "estimated", "desorption": {"log10_prefactor_per_second_at_250_C": 17.8, "log10_rate_constant_per_second": {"r²SCAN+rVV10": [9.3, 11.0, 12.1], "rev-vdW-DF2": [10.4, 11.9, 12.8], "optB88-vdW": [6.0, 8.3, 9.8], "HSE06-D3(BJ)": [8.0, 9.9, 11.1], "ωB97M-V": [7.7, 9.7, 11.0], "spread": [4.4, 3.6, 3.0]}}}, "fastest_reaction_by_r²SCAN+rVV10_at_250_C": {"equation": "O–H* + HfCp₂Me₂ → O–Hf(C₅H₅)₂Me* + CH₄", "sort": "exchange of its Me with the face's O–H", "lengths_at_its_top_Å": {"O–H, parting": 1.14, "Hf–C, parting": 2.43, "H–C, forming": 1.47, "Hf–O, forming": 2.68}, "barrier_eV": {"r²SCAN+rVV10": 0.83, "rev-vdW-DF2": 0.83, "optB88-vdW": 0.83, "HSE06-D3(BJ)": 0.86, "ωB97M-V": 0.87, "spread": "0.04 eV (5%)"}, "top_eV": {"r²SCAN+rVV10": 0.01, "rev-vdW-DF2": 0.1, "optB88-vdW": -0.27, "HSE06-D3(BJ)": -0.08, "ωB97M-V": -0.09, "spread": "0.37 eV"}, "reaction_energy_with_the_by_product_in_the_gas_eV": {"r²SCAN+rVV10": -2.05, "rev-vdW-DF2": -1.93, "optB88-vdW": -2.31, "HSE06-D3(BJ)": -2.17, "ωB97M-V": -2.24, "spread": "0.38 eV (19%)"}, "desorption_barrier_of_the_by_product_eV": {"r²SCAN+rVV10": 0.1, "rev-vdW-DF2": 0.09, "optB88-vdW": 0.19, "HSE06-D3(BJ)": 0.09, "ωB97M-V": 0.12, "spread": "0.10 eV (100%)"}, "vibrations": "calculated and estimated", "log10_prefactor_per_second_at_250_C": 12.3, "notes_on_the_results": {"doubts": ["The search met a form of the layer that lies 0.30 eV below the one that it was given, and its energies count from that."]}}, "log10_rate_of_the_fastest_reaction_per_site_per_second": {"r²SCAN+rVV10": [-2.1, -2.0, -1.9], "rev-vdW-DF2": [-3.1, -2.9, -2.6], "optB88-vdW": [1.3, 0.7, 0.4], "HSE06-D3(BJ)": [-1.0, -1.1, -1.2], "ωB97M-V": [-0.9, -1.0, -1.1], "spread": [4.4, 3.6, 3.0]}, "notes_on_the_results": {"doubts": ["The search met a form of the layer that lies 0.30 eV below the one that it was given, and its energies count from that."]}}}, "comparison": {"about": "These are calculated steps on ideal slabs, and no forecast of whether or where a film grows, even where the methods agree. A rule that we built on such steps called 22 of 50 published cases of selective deposition rightly (44%), where always saying “no selectivity” gets 25. What follows comes from the same states as the rates above. The precursor's uptake is how often an empty site gains it for at least a second. Where the bound molecule stays that long, every collision is assumed to count, less any that a calculated saddle before that state turns back. Otherwise it's the collisions times the chance of its likeliest reaction that leaves its central atom there. It has a range where a product can fall back or carry that atom off, or where the whole molecule, if it ignored its neighbours, would fill most sites but leaves within a second, as the further step that uses that state up takes a second or no time. Where r²SCAN+rVV10 has a by-product leave within that second, its calculated exit is the further step, and gives no range. By our own criterion the inhibitor stays where a lone molecule takes the layer's form within 100 s at 100 Pa, and then can't return to the gas within a second. A form that loses an H to a metal, or an acidic one to a bare metallic nitride's N or a metal's adsorbed O (whose hop to the metal is assumed), stays instead unless it's over 0.2 eV uphill in free energy, with that H adsorbed or gone as H₂ at 0.1 Pa, and always where we lack the H's energy. The layer is then taken to be complete, unless heat removes one of its molecules, or takes one over the top of a scission on a metal (other than a β hydrogen's), within a second, which may only thin it, and the precursor then has no rate. Nor has it where a form that wouldn't last crosses such a top, or loses one of two fragments other than H, sooner than it returns to the gas. Otherwise, where no form stays the surface is taken to be clean, though a few molecules may still break there, and where only another form does, whose layer wasn't calculated, the precursor has no rate. A layer is full by our own cut-off on what a further molecule gains, and a missing molecule's site is as it was before the inhibitor came. Further bonds, cross-links and reactions of a molecule's leftover ligands are left out, and only a few sorts of loss were searched. A form that has given off a by-product is assumed not to return, though on a hydroxylated oxide it might, by taking a neighbouring OH's proton.", "the_inhibitor's_fate": {"Cu(111)": {"r²SCAN+rVV10": ["has no known fate (its layer's energies and a lone molecule's disagree)", "doesn't stay", "doesn't stay"], "rev-vdW-DF2": ["doesn't stay", "doesn't stay", "doesn't stay"], "optB88-vdW": ["doesn't stay", "doesn't stay", "doesn't stay"]}, "SiO₂": {"r²SCAN+rVV10": ["stays", "stays", "stays"], "rev-vdW-DF2": ["stays", "stays", "stays"], "optB88-vdW": ["stays", "stays", "stays"], "HSE06-D3(BJ)": ["stays", "stays", "stays"], "ωB97M-V": ["stays", "stays", "stays"]}}, "log10_of_the_precursor's_uptake_on_Cu(111)_over_that_on_SiO₂": {"without the inhibitor": {"r²SCAN+rVV10": ["-6.3 to -2.3", "-5.9 to -3.0", "-5.4 to -3.1"], "rev-vdW-DF2": ["-10.5 to -6.8", "-9.3 to -6.6", "-8.2 to -6.1"], "optB88-vdW": ["-9.4 to -5.5", "-8.5 to -5.6", "-7.8 to -5.6"], "spread": [4.5, 3.6, 3.0]}}, "at_250_C": {"the inhibitor": "By r²SCAN+rVV10, on Cu(111) the inhibitor doesn't stay, and on SiO₂ it stays. On SiO₂ one more molecule would still lower the free energy, by up to 0.5 eV, so a real layer may be denser, and may block better. On SiO₂ each of its molecules keeps a reactive group on its Si, whose further reactions are left out.", "without the inhibitor": "By r²SCAN+rVV10, on Cu(111) the precursor is taken up by reacting (HfCp₂Me₂ → C₁₂H₁₅Hf* + H*, by C–H scission), at about 10^-2 s⁻¹, or at very roughly 10^1 s⁻¹ if the product of another path (HfCp₂Me₂ → Hf(C₅H₅)₂Me* + Me*), which can fall back, is used up at once. On Cu(111) that holds only if the H that it loses doesn't return, which is unlikely unless it reacts further, as the step is uphill in free energy even with that H gone as H₂. On SiO₂ the precursor is taken up by reacting (O–H* + HfCp₂Me₂ → O–Hf(C₅H₅)₂Me* + CH₄), at about 10^4 s⁻¹. Its calculated uptake is at least tenfold faster on SiO₂ by all 3 methods."}}, "run_times": {"about": "Measured hours of all the calculations that this pair draws on, most of which other records share. A card is a GPU.", "programs": ["dft", "dft", "PET-MAD-S 1.6.0", "dft-python", "simple-dftd3 1.7"], "r²SCAN+rVV10": {"core_hours": 1940.26, "card_hours": 0.28}, "rev-vdW-DF2": {"core_hours": 115.06}, "optB88-vdW": {"core_hours": 116.2}, "HSE06-D3(BJ)": {"core_hours": 28.21, "card_hours": 0.16}, "ωB97M-V": {"core_hours": 56.9, "card_hours": 0.33}, "searches, and other runs": {"core_hours": 667.73, "card_hours": 0.2}}}